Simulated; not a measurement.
{"material": "amorphous Sb₃₆Se₃₃Te₃₁", "nominal_atomic_percent": {"Sb": 36.0, "Se": 33.0, "Te": 31.0}, "how_its_cells_were_made": "A learned potential (a NEP) cooled 6 melts of about 100 atoms (starting temperature 1200 K) at 0.7 to 2.1 K/ps, under 0.3 GPa, and another, PET-MAD, annealed them. VASP, in r²SCAN+rVV10 without spin, then relaxed each glass's atoms and volume at 0 K. The melts were cooled under a load, which was chosen to bring six trial glasses near their measured densities. So fast a quench leaves more disorder than a real glass has, and the composition may really crystallise or unmix.", "cell": "Number 6 of 6. One cell's values scatter about the glass's.", "atoms_in_the_cell": {"Sb": 36, "Se": 33, "Te": 31}, "structure": {"method": "A learned potential's quench, last relaxed in r²SCAN+rVV10 by our DFT code.", "cubic_cell_side_angstrom": 14.81, "positions_angstrom": {"Sb": [[1.85, 1.96, 5.31], [11.1, 3.75, 14.41], [3.49, 8.12, 0.68], [7.96, 4.79, 5.46], [6.44, 6.63, 2.65], [4.39, 3.58, 2.97], [14.59, 5.98, 0.15], [10.02, 0.86, 10.65], [3.39, 3.3, 13.5], [2.83, 12.96, 5.15], [0.06, 5.53, 6.38], [2.85, 12.69, 13.71], [0.24, 9.91, 13.71], [6.18, 8.5, 13.39], [3.33, 12.98, 9.42], [0.99, 1.56, 1.09], [12.81, 14.65, 7.74], [13.57, 8.41, 8.82], [6.87, 12.58, 6.93], [10.38, 14.59, 14.59], [13.72, 2.7, 10.35], [11.41, 1.96, 3.35], [6.64, 3.03, 11.42], [6.18, 0.24, 14.19], [6.63, 10.73, 1.9], [8.55, 7.04, 10.28], [11.35, 10.16, 3.74], [3.06, 2.49, 9.51], [10.62, 6.03, 3.29], [14.03, 13.65, 11.54], [9.09, 9.52, 7.13], [6.08, 10.16, 9.97], [0.03, 10.31, 5.12], [11.53, 7.44, 12.63], [13.67, 14.11, 4.14], [4.41, 6.14, 9.89]], "Se": [[10.64, 4.42, 5.34], [1.45, 14.34, 3.36], [1.99, 10.95, 0.62], [4.91, 8.96, 2.86], [10.57, 14.08, 4.01], [4.76, 5.75, 0.71], [12.84, 5.2, 12.69], [10.53, 8.01, 8.96], [5.91, 10.94, 14.22], [2.15, 4.1, 6.99], [12.86, 0.3, 1.82], [5.94, 5.56, 11.91], [13.64, 5.79, 8.65], [13.45, 1.8, 5.21], [0.19, 0.73, 9.22], [8.13, 9.28, 11.72], [4.3, 8.78, 11.56], [12.44, 4.21, 1.85], [13.54, 11.28, 2.92], [8.4, 14.36, 12.85], [9.42, 1.75, 1.11], [0.75, 14.2, 14.04], [2.38, 10.64, 4.09], [0.75, 3.17, 13.83], [3.79, 1.3, 11.77], [7.78, 4.2, 2.91], [5.2, 3.8, 8.76], [13.25, 9.06, 11.37], [8.39, 11.49, 8.82], [3.57, 1.52, 0.72], [6.51, 2.81, 14.12], [7.58, 10.92, 5.13], [4.43, 1.75, 4.84]], "Te": [[9.68, 12.16, 1.12], [12.62, 8.13, 0.34], [1.5, 3.85, 3.16], [8.88, 5.68, 14.09], [11.8, 12.9, 9.8], [3.94, 0.4, 7.74], [6.69, 7.57, 8.21], [4.93, 12.96, 2.35], [13.18, 12.26, 14.0], [7.53, 0.57, 9.04], [7.02, 0.01, 2.08], [12.62, 1.24, 12.57], [12.65, 7.7, 4.44], [5.56, 12.85, 11.11], [8.44, 7.53, 4.72], [0.58, 12.53, 6.91], [1.2, 7.65, 2.25], [4.76, 5.76, 4.83], [1.64, 7.11, 13.02], [1.48, 11.3, 11.53], [8.64, 7.92, 0.89], [8.19, 1.48, 6.51], [10.64, 11.03, 13.59], [1.77, 7.86, 6.47], [9.92, 13.99, 6.45], [9.45, 3.64, 11.36], [1.87, 4.96, 11.14], [1.58, 8.66, 9.1], [11.5, 2.29, 8.55], [11.55, 11.09, 6.43], [4.4, 11.07, 7.58]]}}, "density": {"method": "The volume that VASP's r²SCAN+rVV10 gave after the learned potential's quench.", "known_error": "It was about 4% under the measured density in 32 chalcogenide glasses and films.", "g_per_cm3": 5.59}, "thermal_conductivity": {"method": "Calculated by the harmonic theory of Allen and Feldman, in r²SCAN+rVV10 without spin, by our plane-wave PAW DFT code. That relaxed the cell's atoms again at its volume, to 0.003 eV/Å, and found its force constants by perturbation theory, at 300 eV and Γ. They were interpolated to 4×4×4 wavevectors. The long-ranged forces of the Born charges are left out in this cell, where the filled and empty levels at that k-point, which may be a defect's, lie within 0.5 eV, and the levels there are smeared by 0.05 eV. A mode's diffusivity sums its couplings to the others by the heat flux, and we gave that sum's delta function a Gaussian's standard deviation of 0.3 meV, which is four spacings of the lower half of the modes. The modes have Bose–Einstein statistics, and the structure is frozen at every temperature. Anharmonicity, the long free paths of sound waves, any electrons' heat and a film's interfaces are left out.", "known_error": "It usually reads low, and it failed its check on changes. For about 35 chalcogenide glasses and films at room temperature, it gave a median of about 0.75 of the measured value, and 0.6 to 1.15 for eight in ten. Most bulk selenides read about 0.7, as did Ge₂Sb₂Te₅, the best-measured film, while one laboratory's films and two Te-rich glasses mostly read high. It followed the changes among bulk Ge–Ga–Se glasses, but among like tellurides it did worse than assuming none. Other temperatures are unchecked, and many such glasses soften or crystallise below 600 K.", "cautions": ["Some of these results are doubtful; see the notes after them."], "at_300_k_w_per_m_k": 0.175, "along_x_y_and_z_at_300_k_w_per_m_k": [0.174, 0.201, 0.151], "by_temperature_w_per_m_k": {"100 K": 0.161, "150 K": 0.169, "200 K": 0.173, "250 K": 0.174, "300 K": 0.175, "400 K": 0.176, "500 K": 0.177, "600 K": 0.177}, "notes_on_the_results": {"cautions": ["In this cell, some interpolated modes away from Γ are imaginary, and are left out."]}}, "notes_on_the_results": {"remarks": ["2 of the 6 melts showed Bragg peaks at first, and ended amorphous only when cooled again, faster."]}, "run_times": ["r²SCAN+rVV10 relaxation, perturbation theory and Allen–Feldman sums in our DFT code (100 atoms): 2,092 s on 16 vCPUs (AMD EPYC)."]}